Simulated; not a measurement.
{"title": "BH₃(g) → BH₂* + H*, at the two atoms of one dimer (bare Si and bare Si) on otherwise Br-covered Si(001)-2×1", "sort": "dissociative adsorption", "process": "epitaxy on Si from the vapour, or its doping, pretreatment or contamination", "equation": "BH₃(g) → BH₂* + H*", "surface": "Br-covered Si(001)-2×1: rows of dimers, eight to a cell. Each dangling bond bears Br, except at the reacting site. The site is the two atoms of one dimer (Si and Si), which are bare. What it costs to uncover a site isn't counted. In the equation, * marks a group on the surface.", "molecules": ["borane"], "series": [{"series": "dissociative adsorption, as the cover of the other sites changes (reaction: BH₃(g) → BH₂* + H*; crystal: Si; face: (001)-2×1; at the two atoms of one dimer (bare Si and bare Si))", "what_changes": "the cover of the other sites", "here": "Br"}, {"series": "dissociative adsorption, as the reaction changes (crystal: Si; face: (001)-2×1; cover of the other sites: Br; at the two atoms of one dimer (bare Si and bare Si))", "what_changes": "the reaction", "here": "BH₃(g) → BH₂* + H*"}], "method": {"slab": "The slab has 7 atomic layers, and was built at the bulk's r²SCAN+rVV10 lattice constants. Its lowest two layers are held, as is the underside's ending of H. The top's reconstruction and cover were chosen, and weren't tested against others. For this record DFT relaxed all but the 64 held atoms of the slab's 158 (Si₁₁₂H₃₂Br₁₄), in a periodic cell of 15.37 by 15.37 Å at 90° (2.36 nm²) that is 25 Å high.", "dft": "Plane-wave PAW DFT in our DFT code, with a cutoff of 510 eV (around which the plane waves fade out), the single k-point (0.25, 0.25), Gaussian smearing of 0.02 eV and a dipole correction. Each gas is one molecule in a box, at the same cutoff. Structures were converged on r²SCAN+rVV10's own forces, to 0.03 eV/Å unless a doubt says otherwise, by our optimiser, in which a learned potential only chooses the next point. Each energy is then a single point with a search for lower electronic states, magnetic ones included. The values in HSE06-D3(BJ), rev-vdW-DF2 and RPBE are such single points on r²SCAN+rVV10's structures, and not those methods' own minima or saddles. RPBE has no dispersion term, so can put a state that dispersion binds, as it does a large adsorbed molecule, far too high.", "search": "Paths were searched with the potential PET-MAD (PET-MAD-S 1.6, learned from r²SCAN without spin), with D3(BJ) added. From 2 choices of reacting atoms it relaxed 107 poses with the bonds half made, tried to climb from 13 of them to saddles, and drove the bonds from 10 other starts, and found 12 paths, repeats included. 3 of the lowest paths were then tried in DFT. The record gives one that runs downhill from the gas if there is one, and otherwise the lowest, preferring those without side reactions. Each saddle has a negative curvature in DFT, and was followed down on both sides. A lower path, or another reaction altogether, may exist. Any barrier between the gas and the path's start wasn't searched for in DFT.", "clusters": "A value “on a cluster” is the slab's in HSE06-D3(BJ), plus the named method's less HSE06-D3(BJ)'s on H15BSi9, which is cut from each structure around the reacting atoms, with H on its 12 cut bonds. A gas is its own cluster. Those runs are our DFT code's, all-electron and scalar-relativistic, with the functionals in x2c-TZVPPall with added diffuse functions, and with no counterpoise correction. CCSD(T) is on restricted Hartree–Fock orbitals, with a frozen core and frozen natural orbitals, in x2c-TZVPPall, and MP2 adds the step to x2c-QZVPPall with diffuse functions, without extrapolating. Whatever the cluster leaves out, such as most of a molecule's binding by dispersion, stays the hybrid's. As a test of the cut, the change from r²SCAN+rVV10 to HSE06-D3(BJ) in the reaction energy differs by 0.04 eV between cluster and slab, or 2% of that value.", "zero_point_terms": "They are harmonic, from the vibrations of 10 atoms at and around the reacting bonds, with all the others held. Each is for r²SCAN+rVV10's own states, and needn't suit a method whose value is between others.", "warnings": "The optimiser's points go through the program's interface for dynamics, which can warn of a trajectory's energy whenever the search jumps to an unrelated structure. A real change of electronic state at a given structure shows against its single point, and is then listed as a doubt."}, "known_errors": ["This sort of step missed our check against measurements. Against 3 measured activation energies of hydrides' and HCl's sticking on Si(001) and Ge(001), with zero-point terms added and the lowest of our mechanisms for each, r²SCAN+rVV10 was off by 0.33 eV on average (98% of their mean size), and too low in each. On the same structures the error was 0.26 eV (77%) in HSE06-D3(BJ), 0.21 eV (62%) in rev-vdW-DF2, 0.19 eV (57%) in RPBE. An apparent activation energy of sticking is only a rough measure of the saddle's energy from the gas.", "In 94 random steps of this kind, a second search with two to four times the tries found a path more than 0.1 eV lower, or one with no barrier, in 6, where barriers averaged 1.0 eV. Six slower ones hadn't ended, and neither search can find a mechanism that wasn't among its routes.", "On our structures, mostly of non-metals, VASP's single points repeated 133 of r²SCAN+rVV10's barriers to 0.008 eV on average (1% of their mean size), and 159 reaction energies to 0.012 eV (1%). A finer k-mesh moved such values by under 0.01 eV on average (under 1%), and by 0.17 eV at most.", "Energies are electronic ones, extrapolated to no smearing, with no zero-point, thermal or entropy terms and no spin–orbit coupling. They hold for this slab and coverage, and the slab's size wasn't varied for this case."], "doubts": ["Some of these results are doubtful; see the notes after them."], "reacting_bonds": {"site_and_mechanism": "BH₂ goes to a surface Si atom and H to the other", "bonds_to_form": ["B159–Si12", "H160–Si11"], "bonds_to_break": ["B159–H160"]}, "outcome": "One saddle was found on the path.", "values": [{"quantity": "barrier, for a later part of the step", "definition": "The energy of the saddle less that of the path's start.", "eV": {"r²SCAN+rVV10": 0.04, "CCSD(T) on a cluster": -0.02, "HSE06-D3(BJ)": 0.04, "rev-vdW-DF2": 0.03, "RPBE": 0.05, "ωB97M-V on a cluster": -0.01}, "agreement": "The slab's 3 methods with dispersion span 0.01 eV.", "zero_point_term_to_add_eV": {"r²SCAN+rVV10": -0.04}}, {"quantity": "saddle's energy from the gas, for a later part of the step", "definition": "The energy of the saddle less that of the reactants apart. It's negative where the saddle lies below the gas's level.", "eV": {"r²SCAN+rVV10": -2.27, "CCSD(T) on a cluster": -2.04, "HSE06-D3(BJ)": -2.23, "rev-vdW-DF2": -2.02, "RPBE": -1.6, "ωB97M-V on a cluster": -2.13}, "agreement": "The slab's 3 methods with dispersion agree on the sign, and span 0.25 eV, or 11% of r²SCAN+rVV10's value. RPBE, without dispersion, has the same sign as r²SCAN+rVV10.", "zero_point_term_to_add_eV": {"r²SCAN+rVV10": 0.06}}, {"quantity": "reverse barrier, for a part of the step", "definition": "The energy of the saddle less that of the path's end.", "eV": {"r²SCAN+rVV10": 0.05, "CCSD(T) on a cluster": 0.1, "HSE06-D3(BJ)": 0.04, "rev-vdW-DF2": 0.07, "RPBE": 0.06, "ωB97M-V on a cluster": 0.1}, "agreement": "The slab's 3 methods with dispersion span 0.03 eV.", "zero_point_term_to_add_eV": {"r²SCAN+rVV10": -0.01}}, {"quantity": "reaction energy", "definition": "The energy of the path's end less that of the reactants apart. It's negative where the step releases energy. The product is the minimum in which this path ends, and may not be the lowest.", "eV": {"r²SCAN+rVV10": -2.32, "CCSD(T) on a cluster": -2.14, "HSE06-D3(BJ)": -2.28, "rev-vdW-DF2": -2.09, "RPBE": -1.66, "ωB97M-V on a cluster": -2.22}, "agreement": "The slab's 3 methods with dispersion agree on the sign, and span 0.23 eV, or 10% of r²SCAN+rVV10's value. RPBE, without dispersion, has the same sign as r²SCAN+rVV10.", "zero_point_term_to_add_eV": {"r²SCAN+rVV10": 0.07}}, {"quantity": "reaction energy to the lowest product found", "definition": "The same equation's energy, to the lowest product of a separate search over sites and conformers, which a learned potential proposed and DFT relaxed. No path to that product was calculated. This case's series take this value. Its route or site, before it relaxed: BH₂ goes to a surface Si atom and H to the other. In it Si11 is bonded to H160, Si27, Si23 and Si12; Si12 is bonded to B159, Si28, Si24 and Si11; B159 is bonded to H162, H161, Si12 and Br158; H160 is bonded to Si11.", "eV": {"r²SCAN+rVV10": -2.41, "HSE06-D3(BJ)": -2.4, "rev-vdW-DF2": -2.24, "RPBE": -1.82}, "agreement": "The slab's 3 methods with dispersion agree on the sign, and span 0.17 eV, or 7% of r²SCAN+rVV10's value. RPBE, without dispersion, has the same sign as r²SCAN+rVV10."}], "rate_constants": {"about": "log₁₀ of rates in s⁻¹ over one saddle at one site, by harmonic transition-state theory. Each takes its method's energies, and r²SCAN+rVV10's quantum vibrations of the atoms that the zero-point terms cover, with those under 50 cm⁻¹ raised to that. The spread is that of the methods with dispersion. It isn't the whole error, since tunnelling, other paths, anharmonic motion and the other atoms' entropy are left out. None is given where a barrier is too low for the theory, or from a molecule that the method binds by under 3kT. They haven't been checked against measurements, and aren't rates of growth or etching.", "tables": [{"of": "Backwards from the path's end over the saddle. That saddle is only a later part's, and an earlier one may lie higher.", "rates": [{"celsius": 400, "log10_per_second": {"r²SCAN+rVV10": 12.2, "CCSD(T) on a cluster": 11.8, "HSE06-D3(BJ)": null, "rev-vdW-DF2": 12.1, "RPBE": 12.1, "ωB97M-V on a cluster": 11.8}}, {"celsius": 600, "log10_per_second": {"r²SCAN+rVV10": 12.3, "CCSD(T) on a cluster": 12.0, "HSE06-D3(BJ)": 12.3, "rev-vdW-DF2": 12.2, "RPBE": 12.2, "ωB97M-V on a cluster": 12.0}, "spread_in_decades": 0.3}, {"celsius": 800, "log10_per_second": {"r²SCAN+rVV10": 12.3, "CCSD(T) on a cluster": 12.1, "HSE06-D3(BJ)": 12.4, "rev-vdW-DF2": 12.2, "RPBE": 12.3, "ωB97M-V on a cluster": 12.1}, "spread_in_decades": 0.3}, {"celsius": 1000, "log10_per_second": {"r²SCAN+rVV10": 12.3, "CCSD(T) on a cluster": 12.2, "HSE06-D3(BJ)": 12.4, "rev-vdW-DF2": 12.3, "RPBE": 12.3, "ωB97M-V on a cluster": 12.2}, "spread_in_decades": 0.2}]}]}, "notes": ["HSE06-D3(BJ)'s values, and those on a cluster that build on them, are less sure, since the program warned of the surface before the step (dispersion reference change)."], "states": {"about": "All of these are r²SCAN+rVV10's, unless a key names another method. An atom's number is its place in the cell, and a bonded neighbour is any atom within about 1.3 times the sum of the covalent radii, which at a saddle can be a mere contact. Energies count from the surface before the step, with any arriving gas far away. An imaginary wavenumber is from DFT's curvature along a direction that the optimiser's model gave, so its size is a lower limit. Stiff vibrations are the harmonic ones above 1300 cm⁻¹, of the atoms around the reacting bonds alone. Bader's charges are left out where their basins were doubtful, and on a slab with covalent bonds between like atoms, where their signs can mislead. Löwdin's are on another scale, and are too positive by the electrons that their orbitals miss, as their mean shows. A slab's gap and edges are those of the whole thin slab at its k-points, surface states and underside included, so they aren't the material's own. Those points omit Γ, so they can overstate even the slab's gap, and serve only to compare states. Where a molecule has no bound empty level, its LUMO is a state of its box. The dipole is the whole cell's, and is positive where its positive end is on top.", "in_order": [{"state": "the surface before the step", "is": "a minimum", "bonded_neighbours_Å": {"Si11": "Si12 2.30, Si27 2.38, Si23 2.38", "Si12": "Si11 2.30, Si28 2.33, Si24 2.33"}, "loewdin_charges_e": {"Si11": -0.08, "Si12": 0.25, "mean of all atoms": 0.04}, "gap_eV": {"r²SCAN+rVV10": 1.17, "HSE06-D3(BJ)": 1.57}, "band_edges_from_the_vacuum_eV": {"r²SCAN+rVV10": {"highest_filled": -5.88, "lowest_empty": -4.71}, "HSE06-D3(BJ)": {"highest_filled": -6.12, "lowest_empty": -4.55}}, "dipole_e_Å": -0.86}, {"state": "the arriving gas", "is": "a molecule of BH₃", "lengths_Å": {"B159–H160": 1.19}, "stiff_vibrations_per_cm": [2560, 2691, 2692], "bonded_neighbours_Å": {"B159": "H161 1.19, H162 1.19, H160 1.19", "H160": "B159 1.19"}, "loewdin_charges_e": {"B159": 0.02, "H160": 0.06, "mean of all atoms": 0.05}, "homo_lumo_gap_eV": {"r²SCAN+rVV10": 6.27, "HSE06-D3(BJ)": 7.17}}, {"state": "the path's start", "is": "a minimum", "energy_eV": -2.31, "lengths_Å": {"B159–Si12": 2.03, "H160–Si11": 1.59, "B159–H160": 1.45}, "stiff_vibrations_per_cm": [1755, 2549, 2648], "bonded_neighbours_Å": {"Si11": "H160 1.59, B159 2.26, Si23 2.33, Si27 2.33, Si12 2.37", "Si12": "B159 2.03, Si24 2.34, Si28 2.34, Si11 2.37", "B159": "H162 1.20, H161 1.20, H160 1.45, Si12 2.03, Si11 2.26", "H160": "B159 1.45, Si11 1.59"}, "loewdin_charges_e": {"Si11": 0.31, "Si12": 0.16, "B159": -0.46, "H160": 0.1, "mean of all atoms": 0.04}, "gap_eV": {"r²SCAN+rVV10": 1.79, "HSE06-D3(BJ)": 2.22}, "dipole_e_Å": -0.86, "other_bonds_since_the_reactants": "Si11–B159 formed"}, {"state": "the saddle", "is": "a saddle", "energy_eV": -2.27, "lengths_Å": {"B159–Si12": 1.98, "H160–Si11": 1.53, "B159–H160": 1.85}, "angles_deg": {"H160–B159–Si12": 105, "B159–H160–Si11": 91}, "imaginary_wavenumber_per_cm": 298, "stiff_vibrations_per_cm": [2013, 2572, 2675], "bonded_neighbours_Å": {"Si11": "H160 1.53, Si23 2.34, Si27 2.34, Si12 2.42, B159 2.41", "Si12": "B159 1.98, Si24 2.35, Si28 2.35, Si11 2.42", "B159": "H161 1.19, H162 1.19, Si12 1.98, Si11 2.41", "H160": "Si11 1.53"}, "loewdin_charges_e": {"Si11": 0.24, "Si12": 0.19, "B159": -0.35, "H160": 0.04, "mean of all atoms": 0.04}, "gap_eV": {"r²SCAN+rVV10": 1.86, "HSE06-D3(BJ)": 2.32}, "dipole_e_Å": -0.85}, {"state": "the path's end", "is": "a minimum", "energy_eV": -2.32, "lengths_Å": {"B159–Si12": 1.95, "H160–Si11": 1.49, "B159–H160": 2.5}, "stiff_vibrations_per_cm": [2158, 2582, 2682], "bonded_neighbours_Å": {"Si11": "H160 1.49, Si23 2.35, Si27 2.35, Si12 2.49", "Si12": "B159 1.95, Si24 2.35, Si28 2.35, Si11 2.49", "B159": "H162 1.19, H161 1.19, Si12 1.95", "H160": "Si11 1.49"}, "loewdin_charges_e": {"Si11": 0.21, "Si12": 0.22, "B159": -0.28, "H160": 0.0, "mean of all atoms": 0.04}, "gap_eV": {"r²SCAN+rVV10": 1.86, "HSE06-D3(BJ)": 2.33}, "dipole_e_Å": -0.85}]}, "structures": {"about": "Positions in Å of the reacting groups and the atoms that hold them, with the vacuum along +z. The slab is periodic in its plane, so two bonded atoms may be printed a cell apart. The minima and saddles are r²SCAN+rVV10's.", "the path's start": "Si11 8.54 7.69 14.77; Si12 10.89 7.69 15.02; Si23 7.80 5.73 13.75; Si24 11.42 5.77 13.78; Si27 7.80 9.65 13.75; Si28 11.42 9.61 13.78; B159 9.74 7.69 16.69; H160 8.32 7.69 16.36; H161 9.71 8.73 17.27; H162 9.71 6.64 17.27", "the saddle": "Si11 8.46 7.69 14.87; Si12 10.87 7.69 15.01; Si23 7.80 5.74 13.75; Si24 11.42 5.77 13.77; Si27 7.80 9.63 13.75; Si28 11.42 9.61 13.77; B159 9.95 7.69 16.76; H160 8.15 7.69 16.36; H161 9.80 8.74 17.32; H162 9.80 6.65 17.32", "the path's end": "Si11 8.39 7.69 14.97; Si12 10.88 7.69 15.02; Si23 7.80 5.77 13.75; Si24 11.42 5.77 13.77; Si27 7.80 9.61 13.75; Si28 11.42 9.61 13.77; B159 10.24 7.69 16.86; H160 7.79 7.69 16.34; H161 10.00 8.73 17.39; H162 10.00 6.65 17.39"}, "notes_on_the_results": {"doubts": ["At the path's start B159–H160 parted already. No saddle was located for that, and one may lie higher."]}, "run_times": ["relaxations with the learned potential PET-MAD and D3(BJ) (158 atoms): 796 s on 8 vCPUs (AMD EPYC).", "search for the step's paths with the learned potential PET-MAD and D3(BJ) (162 atoms): 2,123 s on 16 vCPUs (AMD EPYC).", "r²SCAN+rVV10 relaxation in our DFT code, with the learned potential PET-MAD choosing the steps, 4 runs (158 to 162 atoms): 95 to 126 s each on 16 vCPUs (AMD EPYC).", "r²SCAN+rVV10 single point in our DFT code, with a search for lower electronic states, 7 runs (158 to 162 atoms): 114 to 230 s each on 16 vCPUs (AMD EPYC, AMD EPYC 9755).", "r²SCAN+rVV10 relaxation of a molecule in our DFT code, with the learned potential PET-MAD choosing the steps (4 atoms): 18 s on 8 vCPUs (AMD EPYC).", "r²SCAN+rVV10 single point of a molecule in our DFT code, with a search for lower electronic states (4 atoms): 20 s on 8 vCPUs (AMD EPYC).", "r²SCAN+rVV10 search for saddles and their ends in our DFT code, with the learned potential PET-MAD choosing the steps (162 atoms): 853 s on 16 vCPUs (AMD EPYC).", "search for the lowest product with the learned potential PET-MAD and D3(BJ) (162 atoms): 220 s on 16 vCPUs (Intel Xeon).", "rev-vdW-DF2 single point in our DFT code, with a search for lower electronic states, 2 runs (158 to 162 atoms): 96 to 115 s each on 16 vCPUs (AMD EPYC).", "RPBE single point in our DFT code, with a search for lower electronic states, 2 runs (158 to 162 atoms): 81 to 114 s each on 16 vCPUs (AMD EPYC, AMD EPYC 9755).", "HSE06-D3(BJ) single point in our DFT code, with a search for lower electronic states (162 atoms): 28 s on one H100.", "ωB97M-V single point in our DFT code, with a search for lower electronic states (162 atoms): 72 s on one H100.", "rev-vdW-DF2 single point of a molecule in our DFT code, with a search for lower electronic states (4 atoms): 9 s on 8 vCPUs (AMD EPYC).", "RPBE single point of a molecule in our DFT code, with a search for lower electronic states (4 atoms): 6 s on 8 vCPUs (AMD EPYC).", "HSE06-D3(BJ) single point of a molecule in our DFT code, with a search for lower electronic states (4 atoms): 12 s on 8 vCPUs (AMD EPYC).", "HSE06-D3(BJ) single point in our DFT code, with a search for lower electronic states (158 atoms): 25 s on one H200.", "rev-vdW-DF2 single points on 3 structures in our DFT code, with a search for lower electronic states (162 atoms): 321 s on 16 vCPUs (AMD EPYC).", "RPBE single points on 3 structures in our DFT code, with a search for lower electronic states (162 atoms): 279 s on 16 vCPUs (AMD EPYC).", "HSE06-D3(BJ) single points on 3 structures in our DFT code, with a search for lower electronic states (162 atoms): 76 s on one H200.", "r²SCAN+rVV10 force constants by finite differences in our DFT code, 4 runs (158 to 162 atoms): 549 to 1,161 s each on 16 vCPUs (AMD EPYC, Intel Xeon).", "r²SCAN+rVV10 force constants by finite differences in our DFT code (4 atoms): 39 s on 8 vCPUs (AMD EPYC).", "single points of a molecule or a capped cluster in HSE06-D3(BJ), ωB97M-V, r²SCAN+rVV10, in a triple-zeta basis, in our DFT code, 5 runs (4 to 25 atoms): 3 to 116 s each on 8 vCPUs (AMD EPYC, Intel Xeon).", "CCSD(T) of a molecule or a capped cluster in a triple-zeta basis, with MP2 in a quadruple-zeta one, in our DFT code, 4 runs (21 to 25 atoms): 123 to 235 s each on 32 vCPUs (AMD EPYC, Intel Xeon).", "CCSD(T) of a molecule or a capped cluster in a triple-zeta basis, with MP2 in a quadruple-zeta one, in our DFT code (4 atoms): 4 s on 8 vCPUs (AMD EPYC)."]}